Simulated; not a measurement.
{"formula": "RbSeH·H2O", "space_group": "Cmc2_1", "property": "orbital make-up of the electronic states", "method": {"name": "r²SCAN+rVV10, with Löwdin's projections of the states", "program": "our DFT code", "known_error": "In our tests on 61 crystals, our DFT code and VASP agreed within 0.05 eV on a centre and 1 point on a share nine times in ten, but another choice of orbitals often changes a share by 10 to 60% of itself, and typically moves a centre by 0.1 eV, or by 0.3 for an early metal's d and 0.7 for a metal's p."}, "notes": ["Our DFT code projects the states on free atoms' orbitals, made orthogonal by Löwdin's method, and our own script averages over energy, so counts and shares are approximate.", "A shell's centre is the mean energy of the middle 80% of its filled states, over all its element's atoms, and its marks are the means around their 10% and 90% points. Its count includes its share of the bonds, so a formally empty shell has one too.", "What a shell has below the lowest energy that is counted, as in the 2s bands of N, O and F, is left out, so its count can be short.", "Energies are from the valence-band top, and states are counted down to −12 eV, or −17 for Rb 4p. A shell may have gaps between its marks, so its centre is a mean and needn't be a level. Weight in a distant band can pull a mark far out, and the centre too.", "The shares of the highest filled and the lowest empty state are means over any states that are degenerate with them. Those within 0.3 eV can differ, since a flatter band nearby can outweigh that state.", "These states are calculated without spin–orbit coupling, which would split Rb 4p and Se 4p.", "The remaining notes are on the crystal's structure and ground state.", "The gap in r²SCAN+rVV10 is typically 20 to 30% too narrow, by our tests."], "caution": "Some of these results are doubtful; see the notes after them.", "structure": {"cell": {"a": 4.932, "b": 12.561, "c": 6.688}, "sites": [["Rb", "4a", 0, 0.1428, 0], ["O", "4a", 0, 0.2127, 0.4347], ["H", "4a", 0, 0.3959, 0.2682], ["H", "8b", 0.155, 0.1665, 0.471], ["Se", "4a", 0, 0.4403, 0.0651]], "relaxed_in": "r²SCAN+rVV10", "starting_structure": "a calculated one, made by putting other elements into a structure from the Materials Project or the Crystallography Open Database and relaxing it with the learned potential PET-OMat"}, "values": {"filled_shells": {"Rb 4p": {"electrons_per_atom": 6.0, "centre_eV": -10.24, "lower_mark_eV": -10.3, "upper_mark_eV": -10.2}, "O 2p": {"electrons_per_atom": 5.0, "centre_eV": -4.66, "lower_mark_eV": -7.9, "upper_mark_eV": -2.4}, "H 1s": {"electrons_per_atom": 0.5, "centre_eV": -5.9, "lower_mark_eV": -9.8, "upper_mark_eV": -2.5}, "Se 4p": {"electrons_per_atom": 4.8, "centre_eV": -1.13, "lower_mark_eV": -4.2, "upper_mark_eV": -0.2}}, "shares_within_0.3_eV_of_the_valence_band_top_percent": {"Se 4p": 91, "O 2p": 5, "H 1s": 2, "the rest": 2}, "shares_within_0.3_eV_of_the_conduction_band_bottom_percent": {"H 1s": 8, "Se 4p": 5, "O 2p": 1, "the rest": 87}, "shares_of_the_highest_filled_state_percent": {"Se 4p": 93, "O 2p": 5, "H 1s": 1, "the rest": 1}, "shares_of_the_lowest_empty_state_percent": {"H 1s": 7, "Se 4p": 3, "the rest": 90}}, "ground_state": {"method": "r²SCAN+rVV10", "program": "our DFT code", "energy_above_hull_meV_per_atom": 25, "magnetic_order": "none"}, "notes_on_the_results": {"notes": ["The highest energy at which Rb 4p holds most of the states is −10.13 eV, and the next band begins 2.15 eV above that.", "The rest of the states lies in shells that aren't named, such as most elements' outer s, or in no orbital, as between the atoms. At the conduction-band bottom it is so large that the named shells are a poor description. Most metals' empty p shells aren't projected on, so their neighbours' counts and shares take in part of that weight."]}, "run_times": {"this_property": ["Our DFT code, r²SCAN+rVV10 single point with density of states (12 atoms, 144 k-points, 1,296-point k-mesh for the density of states): 37 s on 16 vCPUs (Intel Xeon)."]}}